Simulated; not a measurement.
{"formula": "Sr2Pd3AgIn4", "space_group": "P-4m2", "property": "optical response and colour of a metal", "method": {"name": "r²SCAN", "program": "dft", "known_error": "In our tests on 21 metals, its reflectance near 633 nm missed the measured one by 4 percentage points in the median, but by 19 to 28 in copper, TiN and AuAl₂, and in an earlier test by 38 in VN."}, "notes": ["The spectrum is that of independent particles, without local fields or spin–orbit coupling. The free electrons' damping isn't calculated, but taken as 0.1 eV. The transitions between bands are smeared by 0.1 eV, and their lifetimes, which would smooth peaks and dips, are left out.", "A reflectance is a flat surface's at normal incidence, and the colour is that of its mirror reflection in daylight. They and ε are means over polarisations. The film is free-standing and has that mean ε, and the sunlight is AM1.5G. The sphere is far smaller than the wavelength, and a value for a range is a mean over photon energy.", "The lowest plasmon is taken as the first energy at which ε₁ rises through zero with an ε₂ under 2, or under 5 if that zero is sharp. The strongest peak of energy loss can lie far higher. Over 8 eV ε₁ often grazes zero, so the plasmon can be many eV wide, and another zero could have counted. Its energy hasn't been tested against measurement."], "values": {"unscreened_plasma_energy_of_free_electrons_eV": 4.85, "least_unscreened_plasma_energy_over_polarisations_eV": 3.95, "polarisation_of_plasmon_and_onset": "across c", "lowest_plasmon_eV": 10.19, "interband_onset_eV": null, "reflectance_percent": {"450 nm": 56, "550 nm": 73, "633 nm": 72, "650 nm": 73}, "permittivity_at_633_nm": {"ε1": -13, "ε2": 12}, "interband_ε2": {"0.5 eV": 66, "0.75 eV": 49, "1 eV": 35, "1.25 eV": 27, "1.5 eV": 17, "2 eV": 11, "3 eV": 4.8, "5 eV": 4.3}, "plasmonic_quality_−ε1/ε2_at_633_nm": 1.1, "colour_CIELAB": {"L*": 88, "a*": -6, "b*": 13, "C*": 14}, "sunlight_absorbed_by_an_opaque_piece_percent": 29, "daylight_through_a_10_nm_film_percent": 39, "width_of_hyperbolic_range_eV": 0.0, "absorption_of_a_small_sphere_in_water_um2_per_um3": {"400 to 700 nm": 36, "700 to 1350 nm": 4.4}, "mean_interband_ε2_from_800_to_2500_nm": 37}, "structure": {"cell": {"a": 4.82, "c": 10.315}, "sites": [["Sr", "2g", 0, 0.5, 0.2408], ["Pd", "1a", 0, 0, 0], ["Pd", "2g", 0, 0.5, 0.6207], ["Ag", "1b", 0.5, 0.5, 0], ["In", "1c", 0.5, 0.5, 0.5], ["In", "1d", 0, 0, 0.5], ["In", "2g", 0, 0.5, 0.8761]], "relaxed_in": "r²SCAN", "starting_structure": "a calculated one from the Alexandria database"}, "ground_state": {"method": "r²SCAN", "program": "dft", "energy_above_hull_meV_per_atom": 38, "magnetic_order": "none"}, "notes_on_the_results": {"notes": ["The free electrons' plasma energy is 4.85 eV (5.2 across c and 4.0 along c). The plasmon is given for light polarised across c, where the crystal conducts best. With the transitions between bands, the lowest plasmon lies at 10.19 eV, where that polarisation's ε₁ rises through zero and ε₂, with the free electrons' part, is 0.96.", "For light polarised across c, the ε₂ of the transitions between bands is already over 1 at 0.3 eV, the lowest energy that is looked at, so no onset is given. A clear window, in which it stays under 1 just above the plasmon, is looked for only where the plasmon lies under 5 eV.", "The absorption of a small sphere of it in water has no strong, clear peak between 0.5 and 5 eV, but rises to 82 μm² per μm³ by 5 eV. The sphere's plasmon needs ε₁ near −3.5 and a small ε₂.", "From 5.33 eV to 5.55 eV, ε₁ is negative for one polarisation and positive for another, and that is the widest of several such stretches. But to count as hyperbolic it has to be larger in size than ε₂ in both, and no such range is 0.05 eV wide. Within that stretch it comes nearest at 5.48 eV, where ε is −0.34 + 4.2i across c and 0.10 + 3.9i along c."]}, "run_times": {"this_property": ["r²SCAN single point with independent-particle optics (10 atoms, 294 k-points, 147-point k-mesh for the optics, 169 bands, k·p interpolation between the k-points): 2.2 min on 4 vCPUs (AMD EPYC)."]}}